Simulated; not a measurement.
{"formula": "VMnGa5", "space_group": "Cmmm", "property": "magnetic ground state among collinear orders", "method": {"name": "r²SCAN", "program": "dft", "known_error": "On metals of V to Ni other than oxides and halides in our tests, it told rightly whether a magnet has a net moment or is an antiferromagnet in 82 of 96, made strong magnets' net moments 14% too large on average, and gave moments to 13 of 22 that have no magnetic order. Its competing phases and elements may have used any of our builds. Put on one zero, their energies agreed within 0.13 meV per atom in nine of ten, but about one magnetic run in fifty ended in another state."}, "notes": ["The moments are spins alone, and a site's is that within a sphere whose radius is about 0.4 of its atom's shortest bond.", "A label such as Ga1 counts that element's sites, in the structure's order.", "The polarisation is averaged over about 0.1 eV.", "Moments that are too large can reverse the polarisation's sign, as they do in iron.", "In our tests r²SCAN made most magnetic metals' net moments too large, a few by over half. A weak moment can be several times too large, and even a large one may not be real."], "caution": "Some of these results are doubtful; see the notes after them.", "structure": {"cell": {"a": 12.538, "b": 12.514, "c": 2.676}, "sites": [["V", "4g", 0.1797, 0, 0], ["Mn", "4i", 0, 0.32, 0], ["Ga", "2c", 0.5, 0, 0.5], ["Ga", "2d", 0, 0, 0.5], ["Ga", "8q", 0.1171, 0.1785, 0.5], ["Ga", "8q", 0.1784, 0.3836, 0.5]], "relaxed_in": "r²SCAN", "starting_structure": "a calculated one from the Materials Project"}, "values": {"magnetic_order": "ferromagnetic", "kind_of_order_is_decided_in_this_method": true, "net_moment_μB_per_formula_unit": 2.95, "magnetisation_T": 0.33, "site_moments_μB": {"V": 0.21, "Mn": 3.01, "Ga1": -0.09, "Ga3": -0.05, "Ga4": -0.04}, "spin_polarisation_at_fermi_level_percent": 16, "list_of_orders": [{"order": "parallel spins", "energy_meV_per_magnetic_atom": 0}, {"order": "spins opposed in none of the Mn–Mn pairs at 4.50 Å and half at 6.51 Å (0.1 μB on V)", "energy_meV_per_magnetic_atom": 15.9}, {"order": "spins opposed in all of the Mn–Mn pairs at 4.50 Å and none at 6.51 Å (no moment on V)", "energy_meV_per_magnetic_atom": 24}, {"order": "spins opposed in all of the V–V pairs at 2.68 Å, all of the Mn–Mn pairs at 4.50 Å and half at 6.51 Å (1.4 μB on V)", "energy_meV_per_magnetic_atom": 140}]}, "ground_state": {"method": "r²SCAN", "program": "dft", "energy_above_hull_meV_per_atom": 27}, "notes_on_the_results": {"notes": ["By their coarse meshes of k-points, the list's energies can be several meV off.", "This is the lowest state found from 14 collinear starts. The list's distances and energies, per Mn, are from rougher runs with fewer k-points, on the structure relaxed from parallel spins. With the two compared states relaxed and with the full k-points, the best other state lies 10.5 meV per Mn higher. The list leaves out further states, from +25 up."]}}